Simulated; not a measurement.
{"formula": "Ni10Ga3Al3", "space_group": "Pm", "property": "relaxed structure and formation energy", "method": {"name": "r²SCAN", "program": "dft", "known_error": "On alloys and other crystals with few anions or none in our tests, it missed measured formation enthalpies by 0.05 eV per atom and volumes by 1.5% on average. Its competing phases and elements may have used any of our builds. Put on one zero, their energies agreed within 0.13 meV per atom in nine of ten, but about one magnetic run in fifty ended in another state."}, "notes": ["A learned potential took the relaxation's first steps, and DFT finished it. No distortion of lower symmetry was looked for, except any that an order of spins or orbitals brings, so the crystal may be unstable against one.", "The hull is built from a list of measured and predicted phases of these elements, in the same method. Most of those were relaxed by a learned potential and then loosely by DFT, which in a few left the potential's cell as it was.", "In our tests the cohesive energies of 22 transition metals missed by 0.4 eV per atom on average, and a compound carries its elements' errors in proportion.", "The states at the Fermi level are averaged over about 0.1 eV.", "A label such as Ni1 counts that element's sites, in the structure's order.", "The formation energy is relative to ferromagnetic fcc Ni, α-Ga and fcc Al.", "Our list of phases has no other structure of this formula, so none was compared.", "The relaxed crystal is itself among the listed phases, one from the Materials Project."], "values": {"formation_energy_eV_per_atom": -0.466, "energy_above_hull_meV_per_atom": 1, "cohesive_energy_eV_per_atom": 4.58, "band_gap_eV": 0.0, "states_at_fermi_level_per_eV_per_atom": 0.47, "unenhanced_sommerfeld_coefficient_mJ_per_K2_per_mol_of_atoms": 1.11, "density_g_per_cm3": 7.98, "volume_Å3_per_atom": 11.4, "magnetic_order": "none", "dimensions_of_bonding": 3, "is_polar": true, "nearest_neighbours_Å": {"Ni–Ga": 2.38, "Ni–Al": 2.44, "Ni–Ni": 2.48}, "neighbours": {"Ni1 and Ni5": "4 Ga at 2.48 to 2.51 Å, 6 Ni at 2.48 to 2.63 Å and 2 Al at 2.50 Å [cuboctahedron]", "Ni2 and Ni6": "6 Ni at 2.48 to 2.62 Å, 2 Ga at 2.48 to 2.49 Å and 4 Al at 2.49 to 2.50 Å [cuboctahedron]", "Ni3": "4 Al (2 at 2.46 and 2 at 2.47 Å) and 8 Ni (4 at 2.49 and 4 at 2.60 Å) [cuboctahedron]", "Ni4": "2 Al at 2.46 Å, 2 Ga at 2.47 Å and 8 Ni at 2.48 to 2.60 Å [cuboctahedron]", "Ni7": "2 Ga at 2.39 Å, 4 Al at 2.44 to 2.56 Å and 6 Ni (2 at 2.60 and 4 at 2.62 Å)", "Ni8": "4 Ga (2 at 2.38, 1 at 2.44 and 1 at 2.57 Å), 2 Al at 2.46 and 2.57 Å and 6 Ni (2 at 2.60, 2 at 2.62 and 2 at 2.63 Å)", "Ni9": "3 Ga (2 at 2.39 and 1 at 2.58 Å), 3 Al (1 at 2.44, 1 at 2.45 and 1 at 2.56 Å) and 6 Ni (2 at 2.60 and 4 at 2.62 Å) [cuboctahedron]", "Ni10": "3 Ga (2 at 2.38 and 1 at 2.45 Å), 3 Al (1 at 2.45 and 2 at 2.56 Å) and 6 Ni (2 at 2.60, 2 at 2.62 and 2 at 2.63 Å)", "Ga1": "8 Ni at 2.38 to 2.51 Å, 2 Al at 2.76 Å and 2 Ga at 2.80 Å [cuboctahedron]", "Ga2": "8 Ni (2 at 2.38, 2 at 2.39 and 4 at 2.49 Å) and 4 Al (2 at 2.77 and 2 at 2.78 Å) [cuboctahedron]", "Ga3": "10 Ni at 2.44 to 2.58 Å and 2 Ga at 2.80 Å [cuboctahedron]", "Al1, Al2 and Al3": "10 Ni at 2.44 to 2.57 Å and 2 Ga at 2.76 to 2.78 Å [cuboctahedron]"}, "shortest_distances_of_other_pairs_Å": {"Al–Al": 3.26}, "lowest_mixture_of_other_formulas": [{"formula": "Ni5GaAl2", "space_group": "Cmmm", "share_of_atoms": 0.75, "formation_energy_eV_per_atom": -0.502, "structure_is_from": "OQMD"}, {"formula": "Ni5Ga3", "space_group": "Cmmm", "share_of_atoms": 0.25, "formation_energy_eV_per_atom": -0.359, "structure_is_from": "the Materials Project"}], "energy_above_that_mixture_meV_per_atom": 1}, "structure": {"cell": {"a": 4.982, "b": 3.696, "c": 9.965, "beta": 96.09}, "sites": [["Ni", "1a", 0, 0, 0], ["Ni", "1a", 0.001, 0, 0.4992], ["Ni", "1a", 0.0018, 0, 0.2496], ["Ni", "1a", 0.0036, 0, 0.7486], ["Ni", "1a", 0.5014, 0, 0.7499], ["Ni", "1a", 0.5021, 0, 0.2505], ["Ni", "1b", 0.2754, 0.5, 0.3867], ["Ni", "1b", 0.2756, 0.5, 0.8866], ["Ni", "1b", 0.7272, 0.5, 0.1134], ["Ni", "1b", 0.7281, 0.5, 0.6122], ["Ga", "1a", 0.498, 0, 0.0013], ["Ga", "1a", 0.5015, 0, 0.4999], ["Ga", "1b", 0.7825, 0.5, 0.8591], ["Al", "1b", 0.2216, 0.5, 0.1405], ["Al", "1b", 0.2222, 0.5, 0.6385], ["Al", "1b", 0.7816, 0.5, 0.3598]], "relaxed_in": "r²SCAN", "before_relaxation": {"source": "a calculated one from the Materials Project", "space_group": "Pm", "cell": {"a": 4.977, "b": 3.697, "c": 9.957, "beta": 96.14}, "sites": [["Ni", "1a", 0, 0, 0], ["Ni", "1a", 0.0003, 0, 0.4992], ["Ni", "1a", 0.0022, 0, 0.2497], ["Ni", "1a", 0.0034, 0, 0.7485], ["Ni", "1a", 0.5009, 0, 0.75], ["Ni", "1a", 0.5026, 0, 0.2507], ["Ni", "1b", 0.2749, 0.5, 0.3867], ["Ni", "1b", 0.2754, 0.5, 0.8867], ["Ni", "1b", 0.7277, 0.5, 0.1135], ["Ni", "1b", 0.7277, 0.5, 0.6121], ["Ga", "1a", 0.4981, 0, 0.0015], ["Ga", "1a", 0.5008, 0, 0.5], ["Ga", "1b", 0.7824, 0.5, 0.859], ["Al", "1b", 0.2221, 0.5, 0.1406], ["Al", "1b", 0.2218, 0.5, 0.6386], ["Al", "1b", 0.7813, 0.5, 0.3599]]}}, "notes_on_the_results": {"notes": ["No lower state came from starting with parallel or opposed spins."]}, "run_times": {"relaxation_and_ground_state": ["The learned potential PET-OMat, first guess at the structure, which DFT may not use (16 atoms): 9 s on 4 vCPUs (AMD EPYC).", "r²SCAN single point, 2 runs (16 atoms): 26 s (180 k-points, light settings) and 29 s (48 k-points, spin-polarised) on 4 vCPUs (AMD EPYC).", "r²SCAN single point, 13 runs (16 atoms): from 15 s (180 k-points, spin-polarised, light settings) to 27 s (504 k-points) on 16 vCPUs, summing to 4.4 min.", "r²SCAN relaxation (16 atoms, 210 k-points, 6 steps): 26 s on 16 vCPUs (AMD EPYC).", "r²SCAN single point with band energies (16 atoms, 252 k-points, bands at 342 k-points): 35 s on 16 vCPUs (AMD EPYC).", "Together these used 91 vCPU-minutes."]}}